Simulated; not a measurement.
{"formula": "Ba5P3", "space_group": "C2/m", "property": "band gap", "method": {"name": "HSE06, without phonons or spin–orbit coupling", "program": "dft", "known_error": "We have no test on such magnets, and in our tests on 44 magnetic insulators of 3d metals HSE06 missed the measured gap by 0.7 eV on average."}, "notes": ["Whether the gap is direct is judged in the zone of the magnetic cell, which is twice as large as the crystal's primitive cell and folds its bands.", "The remaining notes are on the crystal's structure and ground state.", "r²SCAN+rVV10 can choose the wrong magnetic order, or give one to a crystal that really has none."], "caution": "The crystal's structure or ground state is in some doubt; see the notes after the results.", "structure": {"cell": {"a": 7.841, "b": 17, "c": 8.727, "beta": 104.55}, "sites": [["Ba", "4i", 0.2185, 0, 0.4656], ["Ba", "8j", 0.1885, 0.3078, 0.71], ["Ba", "8j", 0.2443, 0.1061, 0.9011], ["P", "4g", 0, 0.2476, 0], ["P", "4h", 0, 0.1598, 0.5], ["P", "4i", 0.4645, 0, 0.2299]], "relaxed_in": "r²SCAN+rVV10", "starting_structure": "a calculated one from the Alexandria database"}, "values": {"band_gap_eV": 0.22, "gap_type": "indirect", "least_direct_gap_eV": 0.31}, "ground_state": {"method": "r²SCAN+rVV10", "program": "dft", "energy_above_hull_meV_per_atom": 51, "band_gap_eV": 0.12, "magnetic_order": "antiferromagnetic"}, "notes_on_the_results": {"notes": ["The remaining notes are on the crystal's structure and ground state.", "The crystal lies 51 meV per atom above another structure of this formula, one built by analogy in space group P6_3/mcm.", "Each spin is spread over several atoms or lies between them. The spin density's absolute value adds up to 0.62 μB per formula unit, and the moments within atomic spheres, without their signs, to 0.08. The state that counts as parallel spins has a net moment of 0.48 μB per formula unit.", "In its magnetic order, a distortion strains the crystal by up to 0.3% and shifts atoms by up to 0.02 Å, which is averaged out in the structure that is given."]}, "run_times": {"this_property": ["HSE06 single point with band energies, 3 runs (32 atoms, 6 k-points, spin-polarised): from 3.1 min (bands at 10 k-points) to 14 min (bands at 15 k-points) on 32 vCPUs (Intel Xeon), summing to 24 min."]}}